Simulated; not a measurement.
{"formula": "LaY2Mg3Rh2Pt", "space_group": "Amm2", "property": "relaxed structure and formation energy", "method": {"name": "r²SCAN", "program": "dft", "known_error": "On alloys and other crystals with few anions or none in our tests, it missed measured formation enthalpies by 0.05 eV per atom and volumes by 1.5% on average. Its competing phases and elements may have used any of our builds. Put on one zero, their energies agreed within 0.13 meV per atom in nine of ten, but about one magnetic run in fifty ended in another state."}, "notes": ["A learned potential took the relaxation's first steps, and DFT finished it. No distortion of lower symmetry was looked for, except any that an order of spins or orbitals brings, so the crystal may be unstable against one.", "The values with spin–orbit coupling rest on a further run, with no atom moved. All the others leave it out.", "The hull is built from a list of measured and predicted phases of these elements, in the same method. Most of those were relaxed by a learned potential and then loosely by DFT, which in a few left the potential's cell as it was.", "In our tests the cohesive energies of 22 transition metals missed by 0.4 eV per atom on average, and a compound carries its elements' errors in proportion.", "The states at the Fermi level are averaged over about 0.1 eV.", "A label such as Mg1 counts that element's sites, in the structure's order.", "Our list of phases has no other structure of this formula, so none was compared."], "structure": {"cell": {"a": 4.057, "b": 12.666, "c": 7.511}, "sites": [["La", "2a", 0, 0, 0], ["Y", "4d", 0, 0.207, 0.3745], ["Mg", "2b", 0.5, 0, 0.3425], ["Mg", "4e", 0.5, 0.1244, 0.6958], ["Rh", "4e", 0.5, 0.1668, 0.0763], ["Pt", "2a", 0, 0, 0.5717]], "relaxed_in": "r²SCAN", "before_relaxation": {"source": "a calculated one from the Open Quantum Materials Database", "space_group": "Amm2", "cell": {"a": 4.073, "b": 12.721, "c": 7.492}, "sites": [["La", "2a", 0, 0, 0], ["Y", "4d", 0, 0.2058, 0.3767], ["Mg", "2b", 0.5, 0, 0.3426], ["Mg", "4e", 0.5, 0.1246, 0.7003], ["Rh", "4e", 0.5, 0.1674, 0.0803], ["Pt", "2a", 0, 0, 0.5755]]}}, "values": {"formation_energy_eV_per_atom": -0.758, "energy_above_hull_meV_per_atom": 8, "cohesive_energy_eV_per_atom": 4.52, "band_gap_eV": 0.0, "states_at_fermi_level_per_eV_per_atom": 0.58, "unenhanced_sommerfeld_coefficient_mJ_per_K2_per_mol_of_atoms": 1.37, "density_g_per_cm3": 6.8, "volume_Å3_per_atom": 21.44, "magnetic_order": "none", "formation_energy_with_spin_orbit_eV_per_atom": -0.752, "band_gap_with_spin_orbit_eV": 0.0, "states_at_fermi_level_with_spin_orbit_per_eV_per_atom": 0.57, "dimensions_of_bonding": 3, "is_polar": true, "nearest_neighbours_Å": {"Mg–Pt": 2.66, "Mg–Rh": 2.79, "La–Rh": 2.98, "Y–Rh": 2.99}, "neighbours": {"La": "4 Rh at 2.98 Å, 1 Pt at 3.22 Å, 6 Mg (2 at 3.28 and 4 at 3.44 Å) and 4 Y (2 at 3.83 and 2 at 3.85 Å)", "Y": "4 Rh (2 at 2.99 and 2 at 3.06 Å), 1 Pt at 3.01 Å, 6 Mg (2 at 3.24 and 4 at 3.32 Å) and 2 La at 3.83 and 3.85 Å", "Mg1": "2 Pt at 2.66 Å, 2 Rh at 2.91 Å, 2 Mg at 3.09 Å, 2 La at 3.28 Å and 4 Y at 3.32 Å", "Mg2": "2 Pt at 2.73 Å, 2 Rh at 2.79 and 2.91 Å, 2 Mg at 3.09 and 3.15 Å, 4 Y (2 at 3.24 and 2 at 3.32 Å) and 2 La at 3.44 Å", "Rh": "3 Mg (1 at 2.79 and 2 at 2.91 Å), 2 La at 2.98 Å and 4 Y (2 at 2.99 and 2 at 3.06 Å)", "Pt": "6 Mg (2 at 2.66 and 4 at 2.73 Å), 2 Y at 3.01 Å and 1 La at 3.22 Å"}, "shortest_distances_of_other_pairs_Å": {"Y–Y": 3.91}, "lowest_mixture_of_other_formulas": [{"formula": "LaMgRh", "space_group": "Pnma", "share_of_atoms": 0.333, "formation_energy_eV_per_atom": -0.62, "structure_is_from": "the Materials Project"}, {"formula": "YMgPt", "space_group": "Pnma", "share_of_atoms": 0.333, "formation_energy_eV_per_atom": -1.016, "structure_is_from": "our own calculations"}, {"formula": "YMgRh", "space_group": "Pnma", "share_of_atoms": 0.333, "formation_energy_eV_per_atom": -0.664, "structure_is_by_analogy": true}], "energy_above_that_mixture_meV_per_atom": 8}, "notes_on_the_results": {"notes": ["The formation energy is relative to double hcp La, hcp Y (ferromagnetic in r²SCAN, unlike the real metal; the moments lower that metal by about 40 meV per Y atom), hcp Mg, fcc Rh and fcc Pt.", "No lower state came from starting with parallel or opposed spins."]}, "run_times": {"relaxation_and_ground_state": ["The learned potential PET-MAD, first guess at the structure, which DFT may not use (9 atoms): 17 s on 4 vCPUs (Intel Xeon).", "r²SCAN single point, 8 runs (9 atoms): from 15 s (180 k-points, light settings) to 34 s (480 k-points) on 4 vCPUs (AMD EPYC), summing to 3.2 min.", "r²SCAN single point, 5 runs (spin-polarised, light settings): from 12 s (9 atoms, 180 k-points) to 23 s (18 atoms, 96 k-points) on 16 vCPUs (AMD EPYC), summing to 98 s.", "r²SCAN relaxation (9 atoms, 180 k-points, 5 steps): 12 s on 16 vCPUs (AMD EPYC).", "r²SCAN single point with band energies (9 atoms, 224 k-points, bands at 205 k-points): 14 s on 16 vCPUs (AMD EPYC).", "r²SCAN single point with density of states (9 atoms, 96 k-points, 768-point k-mesh for the density of states): 9 s on 16 vCPUs (AMD EPYC).", "r²SCAN+SOC single point with density of states (9 atoms, 96 k-points, 768-point k-mesh for the density of states): 29 s on 16 vCPUs (AMD EPYC).", "Together these used 57 vCPU-minutes."]}}